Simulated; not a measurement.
{"formula": "IrAsS", "space_group": "P2_13", "property": "Seebeck coefficient against doping and temperature", "of": {"carriers": "holes"}, "method": {"name": "Boltzmann equation at a constant relaxation time, on HSE06's bands with spin–orbit coupling, as our own script fitted them to its levels and r²SCAN's", "program": "The DFT code and BoltzTraP2 26.3.1", "known_error": "In our only tests with gaps over 1 eV in r²SCAN, on three oxides and TiCoSb, whose gaps reach 2.2 eV, it fell short of all 14 measured coefficients, typically by a third."}, "notes": ["BoltzTraP2 interpolated the bands from 181 k-points that symmetry leaves distinct, and misses further points near the edges by about 4 meV.", "Each mass is that of one parabolic band with as many holes and the same conductivity or Seebeck coefficient.", "While one sign of carrier conducts, the coefficient depends on how the relaxation time changes with energy, and not on its length. The second set of values has scattering in proportion to the density of states, which in doped crystals missed measurements by more, nearly always falling short, and sometimes had the wrong sign.", "Doping only moves the Fermi level in the static crystal's bands, which is crude at 10²¹ per cm³. Phonon drag and polarons are left out, and whether the crystal can be so doped or so heated isn't calculated.", "The remaining notes are on the crystal's structure and ground state.", "The gap in r²SCAN is typically 20 to 30% too narrow, by our tests."], "caution": "Some of these results are doubtful; see the notes after them.", "values": {"net_doping_per_cm3": [1e+18, 1e+19, 1e+20, 1e+21], "seebeck_coefficient_microvolt_per_K": {"300 K": [560, 363, 176, 69], "600 K": [668, 471, 278, 128], "900 K": [740, 542, 347, 172]}, "seebeck_coefficient_with_scattering_by_density_of_states_microvolt_per_K": {"300 K": [501, 306, 123, -4], "600 K": [589, 391, 197, 36], "900 K": [650, 452, 256, 80]}, "conductivity_over_relaxation_time_1e18_per_ohm_m_s": {"300 K": [0.055, 0.55, 5.3, 35], "600 K": [0.043, 0.43, 4.1, 31], "900 K": [0.033, 0.32, 3.2, 26]}, "fermi_level_below_the_valence_band_top_eV": {"300 K": [-0.1, -0.04, 0.03, 0.16], "600 K": [-0.27, -0.15, -0.03, 0.13], "900 K": [-0.48, -0.3, -0.12, 0.09]}, "conductivity_mass_in_electron_masses": {"300 K": [0.51, 0.51, 0.53, 0.8], "600 K": [0.66, 0.66, 0.68, 0.9], "900 K": [0.87, 0.87, 0.89, 1.1]}, "seebeck_mass_in_electron_masses": {"300 K": [1.7, 1.7, 1.7, 2.4], "600 K": [1.9, 1.9, 2.0, 2.4], "900 K": [2.3, 2.3, 2.3, 2.5]}, "highest_power_factor_over_relaxation_time_1e10_W_per_m_K2_s": {"300 K": 17, "600 K": 51, "900 K": 78}, "doping_at_that_power_factor_per_cm3": {"300 K": 1e+20, "600 K": 1e+21, "900 K": 1e+21}, "seebeck_coefficient_at_that_power_factor_microvolt_per_K": {"300 K": 151, "600 K": 128, "900 K": 172}, "gap_of_these_bands_eV": 2.37}, "structure": {"cell": {"a": 5.811}, "sites": [["Ir", "4a", 0.2531, 0.2531, 0.2531], ["As", "4a", 0.6331, 0.6331, 0.6331], ["S", "4a", 0.8628, 0.8628, 0.8628]], "relaxed_in": "r²SCAN", "starting_structure": "a calculated one from the Materials Project"}, "ground_state": {"method": "r²SCAN", "program": "dft", "energy_above_hull_meV_per_atom": 6, "magnetic_order": "none"}, "notes_on_the_results": {"notes": ["The bands are r²SCAN's, corrected by a fit to HSE06's own levels at 34 k-points. Near the edges the fit misses a point that is left out of it by about 6 meV, on average.", "The bands have a gap of 2.37 eV, against a gap of 1.81 eV in r²SCAN with spin–orbit coupling.", "Within 0.3 eV of their top, the valence bands have maxima at a point near k = (0.4, 0.39, 0) (12 valleys, in one spin–orbit branch) and at a point near k = (0.42, 0.4, 0) (12 valleys, in one spin–orbit branch, 0.14 eV lower). Here k is in the reciprocal axes of the conventional cell. Valleys with a barrier of under 15 meV between them count as one. Where the coupling parts the spins, a valley that is named for a point may lie beside it.", "The highest power factor is sought among the dopings of 10¹⁷ to 10²¹ per cm³ that give the coefficient the carriers' own sign, and leave the Fermi level within 0.5 eV of the gap. At 600 and 900 K it is still rising at one of those limits.", "The remaining notes are on the crystal's structure and ground state.", "The crystal lies 6 meV per atom above another structure of this formula, one built by analogy with a form of IrSbS, in space group Pca2_1."]}, "run_times": {"this_property": ["r²SCAN+SOC single point with band energies, 6 runs (12 atoms, 54 k-points): from 6 s (bands at 17 k-points) to 49 s (bands at 68 k-points) on 16 vCPUs, summing to 2.6 min.", "r²SCAN+SOC single point with band energies (12 atoms, 54 k-points, bands at 4 k-points): 27 s on 4 vCPUs (Intel Xeon).", "Gaussian-process model of a hybrid's correction to the bands, 3 runs: 1 to 2 s each on 4 vCPUs (Intel Xeon), summing to 5 s.", "HSE06+SOC single point with band energies, 3 runs (12 atoms, 3×3×3 k-mesh, light settings): from 3.5 min (bands at 9 k-points) to 6.3 min (bands at 12 k-points) on 16 vCPUs (Intel Xeon), summing to 14 min.", "BoltzTraP2, band interpolation and Boltzmann transport (12 atoms, 20 bands, 181 irreducible k-points): 7 s on 4 vCPUs (Intel Xeon).", "BoltzTraP2, band interpolation and search for valleys (12 atoms, 20 bands, 181 irreducible k-points): 3 s on 4 vCPUs (Intel Xeon).", "Together these used 4.4 vCPU-hours."]}}